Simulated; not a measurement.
{"formula": "Na2SrGdF8", "space_group": "I-4m2", "property": "electric field gradients and quadrupole couplings", "method": {"name": "r²SCAN", "program": "dft", "known_error": "In our tests on 74 crystals, none a known magnet or with a U, 83 quadrupole couplings lay typically 10% from the measured ones, but small ones can be far off, and in four salts with nearly degenerate d orbitals Fe's Mössbauer splittings were mostly 1.6 to 3 times too large."}, "notes": ["The gradients are for atoms at rest. Vzz is the tensor's principal value of largest size. A coupling is the size of eQVzz/h, for the isotope's tabulated quadrupole moment Q (Stone, IAEA, INDC(NDS)-0833, 2021). A site's number counts its element's sites in the structure's order.", "Spin–orbit coupling is left out, which can move the gradients at and beside Gd. In our tests it moved some heavy elements' by next to nothing, and Bi's in Bi₂Se₃ by over half.", "The gradient at Gd is less sure than the known error says: in our tests on three metals, Gd's was 0.4 to 1.6 times the measured one.", "The gradients are those of the magnetic state, whose order, uneven filling of the orbitals or slight distortion can give a site a gradient or an asymmetry that the structure's symmetry forbids. Where it makes a site's atoms differ, the largest is given. An NQR line leaves out the hyperfine field of that order, which would split it.", "The remaining notes are on the crystal's structure and ground state.", "Without a U, r²SCAN can turn an insulating oxide or halide with moments into a metal.", "r²SCAN can choose the wrong magnetic order in a metal."], "caution": "Some of these results are doubtful; see the notes after them.", "values": {"sites": {"Na1": {"Vzz_1e21_V_per_m2": -0.37, "asymmetry": 0.0, "Vzz_axis": "along c", "isotope": "23Na", "quadrupole_coupling_size_MHz": 0.93, "highest_NQR_line_MHz": 0.465}, "Na2": {"Vzz_1e21_V_per_m2": 0.25, "asymmetry": 0.0, "Vzz_axis": "along c", "isotope": "23Na", "quadrupole_coupling_size_MHz": 0.638, "highest_NQR_line_MHz": 0.319}, "Sr": {"Vzz_1e21_V_per_m2": -2.06, "asymmetry": 0.0, "isotope": "87Sr", "quadrupole_coupling_size_MHz": 15.2, "highest_NQR_line_MHz": 2.54}, "Gd": {"Vzz_1e21_V_per_m2": -0.7, "asymmetry": 0.0, "isotope": "155Gd", "quadrupole_coupling_size_MHz": 21.4, "highest_NQR_line_MHz": 10.7}, "F": {"Vzz_1e21_V_per_m2": 3.72, "asymmetry": 0.48}}}, "structure": {"cell": {"a": 5.504, "c": 11.239}, "sites": [["Na", "2a", 0, 0, 0], ["Na", "2c", 0, 0.5, 0.25], ["Sr", "2b", 0, 0, 0.5], ["Gd", "2d", 0, 0.5, 0.75], ["F", "16j", 0.2365, 0.2584, 0.8684]], "relaxed_in": "r²SCAN", "starting_structure": "a calculated one from the Alexandria database"}, "ground_state": {"method": "r²SCAN", "program": "dft", "energy_above_hull_meV_per_atom": 67, "magnetic_order": "ferromagnetic", "kind_of_order_is_decided_in_this_method": false}, "notes_on_the_results": {"notes": ["At Sr, Gd and F, a coarser mesh of k-points may change the gradient by up to a quarter, or by 0.04 × 10²¹ V/m² where it is small.", "The remaining notes are on the crystal's structure and ground state.", "The magnetic order is undecided, since the lowest states are too close to rank with confidence.", "The ground state's Fermi level lies about 0.3 eV below a gap of about 5.3 eV, with 1 hole between them for every 12 atoms."]}, "run_times": {"this_property": ["r²SCAN single point with electric field gradients, 2 runs (12 atoms, spin-polarised): 38 s (600 k-points) and 65 s (1,024 k-points) on 16 vCPUs (Intel Xeon)."]}}